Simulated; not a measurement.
{"step": "SiH2I2* → SiHI2* + H*", "covered_by": "Co*, 6 in the cell, or 5.4 a nm²", "face": "CoSi₂(111)", "about": "Part of a network of reactions for the thermal atomic layer deposition of CoSi2 on itself. The slab was cut from the crystal at rev-vdW-DF2's lattice (a = 5.349 Å), and is 10.7 Å thick, with its lowest 50% of atoms held and Si outermost. In rev-vdW-DF2 it had the lowest surface energy of 18 endings of 9 low-index faces that aren't polar, each in its smallest cell, at chemical potentials midway between those of the film's equilibria with its two neighbouring solids. In rev-vdW-DF2's tests of this slab with Cl, CO and an adatom, a finer k-mesh than the energies' moved an energy of adsorption by up to 0.02 eV (1.6%), a wider cell (where the site was the same) by 0.01 eV (1.2%), and more held layers by 0.09 eV (7.5%), where the percentages are of those energies' mean size.", "method": "Plane-wave PAW DFT in our DFT code. rev-vdW-DF2 made the structures and vibrations, from starts that learned potentials proposed, and r²SCAN+rVV10, optB88-vdW and RPBE are single points on those structures. optB88-vdW is close kin to rev-vdW-DF2, so their agreement shows little. RPBE has no dispersion, so it binds large fragments too weakly, to the slab and to each other. A star marks what is adsorbed. Energies are electronic, with no zero-point energy unless they say so. PET-MAD ran with D3 dispersion. The slab is Co36Si72, with its lowest 54 atoms held, in a cell of 1.12 nm² by 27.5 Å, with a dipole correction. Its k-mesh is 2×2 shifted for structures and 3×3 shifted for energies, which are extrapolated from a Gaussian smearing of 0.2 eV. Each energy had a search for lower electronic states. rev-vdW-DF2's also tested for a magnet, and the other methods have spin only where it found one. But r²SCAN+rVV10, which favours magnets, was tried with spin on this layer in any case. In a bond or a structure the slab's atoms are marked (s) and the layer's (l), and z is from the slab's highest atom under the layer alone. Atoms count as bonded within 1.22 times the sum of their covalent radii plus 0.1 Å, and hollows of different stacking aren't told apart. Wavenumbers are with the slab held still, so by the reduced mass the stretch of a bond to one of its atoms is too low, by up to about half where that atom is much the lighter. The layer is held still too, so the stretch of a heavy atom's bond to one of its light atoms can be several times too low. The layer serves as the surface. Its atoms stay near their places in the lowest arrangement found in which all touch the slab, and none of the slab's moves by over about 1.8 Å. Each energy is taken against that layer alone. Whatever the equation names is added to the whole layer. Whether such a layer would form, or last at a process's temperature, isn't tested here. Each reactant and product is at its lowest found, in a cell of its own with the whole layer.", "the_layer_alone_in_rev-vdW-DF2": {"copies_by_their_bonds": {"Co to 3 Co and 4 Si": 6}}, "search": "The learned potential PET-MAD began 18 scans and 40 guesses with the bonds half made, and refined the lowest. DFT tried 2 of its lowest paths, and a lower one may exist. Moves between sites are taken to be faster than the step.", "known_errors": ["Against 15 barriers of small molecules on Ru, Rh, Ir and NiAl, derived from measurements (three are those of functionals that match molecular beams, one of them RPBE), the mean absolute error was 0.41 eV (46% of the mean size) in rev-vdW-DF2, 0.50 (55%) in r²SCAN+rVV10, 0.35 (39%) in optB88-vdW and 0.16 (18%) in RPBE. On average rev-vdW-DF2 put the 7 from the gas 0.56 eV (77%) too low, the 5 splittings on the surface 0.29 eV (31%) too low and the 3 recombinations 0.28 eV (22%) too high. In rev-vdW-DF2, 29 differences between them of over 0.2 eV (0.87 on average) were 58% off, and 86% had the right sign. So rev-vdW-DF2 missed our pass mark (0.2 eV and 25%, with differences under 50% off and 85% right in sign). RPBE met it. Trends between faces are barely tested. No measured case had a halogen, a precursor or a large ligand, or was on Mo or a silicide.", "That check is of clean faces. Among spectators only two values were checked, water's binding among O on Ru and CO's barrier to burning among O on Rh (with 0.44 of a layer, against the measured 0.5), and the mean absolute error was 0.18 eV (20% of the mean size) in rev-vdW-DF2, 0.33 (37%) in r²SCAN+rVV10, 0.18 (21%) in optB88-vdW and 0.27 (30%) in RPBE. These are too few for a pass.", "A lower arrangement may exist. A fragment that is no step's reactant has seldom had such a start.", "Of 161 random states and tops on covered faces, a search twice as long from another seed found one lower by over 0.1 eV for 29 (18%), by 1.12 eV at most, and only a higher one for 25. It found one for 1 of the 2 that had none.", "In 14 random cases with no spin in the narrower cells, VASP's r²SCAN+rVV10 gave the saddles' heights over their two ends within 0.008 eV of this program's on average (1.0% of their mean size), and 0.04 eV at worst."], "outcome": "In DFT a rough band between a minimum of the reactants and one of the products showed no saddle above both, so the top is the highest minimum on it.", "top_above_the_reactants_eV": {"covered": {"rev-vdW-DF2": 0.02, "r²SCAN+rVV10": 0.15, "optB88-vdW": 0.07, "RPBE": -0.05, "range": "0.20 eV, of values near zero (0.13 eV without RPBE)"}, "clean": {"rev-vdW-DF2": 0.33, "r²SCAN+rVV10": 0.27, "optB88-vdW": 0.37, "RPBE": 0.25}}, "top_above_the_free_molecule_eV": {"covered": {"rev-vdW-DF2": -2.83, "r²SCAN+rVV10": -2.83, "optB88-vdW": -2.72, "RPBE": -1.66, "range": "1.17 eV, 47% of their mean size (0.11 eV without RPBE)", "signs": "agree"}, "clean": {"rev-vdW-DF2": -0.2, "r²SCAN+rVV10": -0.27, "optB88-vdW": -0.26, "RPBE": 0.49}}, "top_above_the_products_eV": {"covered": {"rev-vdW-DF2": 0.69, "r²SCAN+rVV10": 0.85, "optB88-vdW": 0.53, "RPBE": 0.6, "range": "0.32 eV, 48% of their mean size (0.32 eV without RPBE)"}}, "reaction_energy_eV": {"covered": {"rev-vdW-DF2": -0.68, "r²SCAN+rVV10": -0.7, "optB88-vdW": -0.46, "RPBE": -0.64, "range": "0.24 eV, 39% of their mean size (0.24 eV without RPBE)", "signs": "agree"}}, "rise_of_the_top_from_the_clean_face_eV": {"rev-vdW-DF2": -2.63, "r²SCAN+rVV10": -2.56, "optB88-vdW": -2.46, "RPBE": -2.15, "range": "0.48 eV, 20% of their mean size (0.17 eV without RPBE)", "signs": "agree"}, "rates": {"about": "By transition-state theory, at kT/h over the highest in free energy of the top and the two sides, with no tunnelling, diffusion or count of equivalent paths. Where two fragments meet, a constant is per site, and is to be multiplied by both coverages. The adsorbate's atoms vibrate harmonically on a rigid slab, with imaginary modes and those under 50 cm⁻¹ raised to that, which understates the entropy of what is loosely bound. They leave out the layer's own vibrations and the entropy of its arrangements.", "°C": [200, 300, 400], "forward": {"rev-vdW-DF2_zero_point_change_to_the_top_eV": -0.06, "rev-vdW-DF2_prefactor_over_the_top_at_300_°C_per_s": "6.3e+13", "log10_rate_constant_per_s": {"rev-vdW-DF2": [13.0, 13.1, 13.1], "r²SCAN+rVV10": [12.7, 13.0, 13.1], "optB88-vdW": [13.0, 13.1, 13.1], "RPBE": [13.0, 13.1, 13.1], "range": [0.3, 0.1, 0.0], "range_without_RPBE": [0.3, 0.1, 0.0]}}, "backward": {"rev-vdW-DF2_zero_point_change_to_the_top_eV": -0.04, "rev-vdW-DF2_prefactor_over_the_top_at_300_°C_per_s": "7.7e+13", "log10_rate_constant_per_s": {"rev-vdW-DF2": [5.7, 7.1, 8.1], "r²SCAN+rVV10": [5.1, 6.8, 7.9], "optB88-vdW": [7.9, 8.9, 9.7], "RPBE": [6.0, 7.4, 8.3], "range": [2.8, 2.1, 1.8], "range_without_RPBE": [2.8, 2.1, 1.8]}}, "from_the_gas": {"about": "Of an ideal gas that is trapped at every collision, and then either leaves or takes this step, on 15 sites a nm².", "collisions_per_site_and_s_at_10_Pa": [4800.0, 4400.0, 4000.0], "log10_chance_per_collision": {"rev-vdW-DF2": [0.0, 0.0, 0.0], "r²SCAN+rVV10": [0.0, 0.0, 0.0], "optB88-vdW": [0.0, 0.0, 0.0], "RPBE": [0.0, 0.0, 0.0], "range": [0.0, 0.0, 0.0], "range_without_RPBE": [0.0, 0.0, 0.0]}}}, "in_rev-vdW-DF2": {"apart": {"SiH2I2*": "I to 1 Co (×2); Si to 1 Co and 1 Si; H to 1 Co", "H*": "H to 1 Co and 1 Si", "SiHI2*": "I to 1 Co (×2); Si to 4 Co and 3 Si; H to 1 Co"}, "along_the_path": {"before": {"eV_against_the_top_on_the_structures_mesh": 0.0, "parting_Si2–H3_Å": 1.82, "bonded": "I to 1 Co; Si to 2 Co and 1 Si; H to 1 Co (×2)"}, "top": {"eV_against_the_top_on_the_structures_mesh": 0.0, "parting_Si2–H3_Å": 1.82, "bonded": "I to 1 Co; Si to 2 Co and 1 Si; H to 1 Co (×2)"}, "after": {"eV_against_the_top_on_the_structures_mesh": -0.05, "parting_Si2–H3_Å": 2.62, "bonded": "I to 1 Co; Si to 2 Co and 1 Si; H to 1 Co and 1 Si; H to 1 Co"}}, "at_the_top": {"bonds_to_the_slab_Å": {"I1–Co(l)": [2.57], "Si2–Co(l)": [2.26, 2.3], "Si2–Si(s)": [2.61], "H3–Co(l)": [1.54], "H4–Co(l)": [1.51]}, "own_bonds_Å": {"I1–Si2": 2.64, "Si2–H3": 1.82, "Si2–I5": 2.5}, "bader_charge_e": -0.09, "bader_charges_e": {"I1": -0.31, "Si2": 1.19, "H3": -0.3, "H4": -0.19, "I5": -0.47}, "work_function_eV": {"the_layer_alone": 4.79, "with_it": 5.13}, "wavenumbers_cm-1": "50i 31 32 72 85 99 109 252 283 334 357 394 632 1776 1871", "structure_Å": "I1 0.00 0.00 2.85; Si2 -2.12 -1.19 1.84; H3 -2.89 0.46 1.88; H4 -1.07 -2.94 1.86; I5 -3.48 -1.97 3.79; Co(l) 0.54 0.37 0.36; Si(s) -3.34 -1.87 -0.37; Co(l) -1.43 -2.79 0.40; Co(l) -3.20 0.25 0.39"}}, "notes": ["SiH2I2* is bound differently on the clean face (no bond to the slab), so the two faces' values are of unlike states.", "On the clean face, the saddle's mode hardly changes the reacting Si–H distance, so it's mainly another motion, such as a turn, a slide or an approach to the slab.", "The two faces' tops are bound in unlike ways, so their difference includes a change of path.", "Where a top lies below the reactants or the products, the barrier is only the rise to the higher of those."], "doubts": ["Some of these results are doubtful; see the notes after them."], "notes_on_the_results": {"doubts": ["SiH2I2* has a moment in r²SCAN+rVV10 that differs from rev-vdW-DF2's by over 2 μB, so that energy may include the slab's own magnetism.", "In rev-vdW-DF2 2 of 5 starts of SiH2I2* didn't stay as they were. The lowest of those became SiHI2* + H*, 0.07 eV below the given state, which may be short-lived.", "On PET-MAD 79 of 112 starts of SiH2I2* broke up, so it may split as it lands. Its state is only the lowest that stayed whole.", "H* has a moment in r²SCAN+rVV10 that differs from rev-vdW-DF2's by over 2 μB, so that energy may include the slab's own magnetism.", "SiHI2* has a moment in r²SCAN+rVV10 that differs from rev-vdW-DF2's by over 2 μB, so that energy may include the slab's own magnetism.", "The top has a moment in r²SCAN+rVV10 that differs from rev-vdW-DF2's by over 2 μB, so that energy may include the slab's own magnetism.", "The layer alone has a moment in r²SCAN+rVV10 that differs from rev-vdW-DF2's by over 2 μB, so that energy may include the slab's own magnetism."]}, "run_times": ["a search for a fragment's layers with the learned potential PET-MAD (134 atoms): 1,951 s on 16 vCPUs (AMD EPYC).", "anneals by molecular dynamics, and relaxations with a learned potential, and not DFT (114 atoms): 98 s on one shared H100.", "relaxations with a learned potential, and not DFT (114 atoms): 1 s on one shared H100.", "rev-vdW-DF2 relaxation of a slab in our DFT code, 4 runs (114 atoms): 121 to 277 s each on 16 vCPUs (AMD EPYC).", "rev-vdW-DF2 single point on a slab in our DFT code, with a search for lower electronic states, 3 runs (114 to 119 atoms): 68 to 611 s each on 16 vCPUs (AMD EPYC, Intel Xeon).", "a search for a fragment's poses with the learned potential PET-MAD (119 atoms): 1,533 s on 16 vCPUs (Intel Xeon).", "a search for a step's saddles with the learned potential PET-MAD (119 atoms): 2,771 s on 16 vCPUs (AMD EPYC).", "rev-vdW-DF2 search for a saddle and its ends in our DFT code, with the learned potential PET-MAD choosing the steps (119 atoms): 1,771 s on 16 vCPUs (Intel Xeon).", "r²SCAN+rVV10 single point on a slab in our DFT code, with a search for lower electronic states, 2 runs (114 to 119 atoms): 169 to 173 s each on 16 vCPUs (AMD EPYC).", "optB88-vdW single point on a slab in our DFT code, with a search for lower electronic states, 2 runs (114 to 119 atoms): 67 to 193 s each on 16 vCPUs (AMD EPYC, Intel Xeon).", "RPBE single point on a slab in our DFT code, with a search for lower electronic states, 2 runs (114 to 119 atoms): 55 to 103 s each on 16 vCPUs (AMD EPYC).", "r²SCAN+rVV10 single point on a slab in our DFT code, with a search for lower electronic states, 2 runs (114 to 119 atoms): 503 to 946 s each on 32 vCPUs (AMD EPYC, Intel Xeon).", "rev-vdW-DF2 force constants of an adsorbate by finite differences in our DFT code (119 atoms): 629 s on 16 vCPUs (Intel Xeon)."]}